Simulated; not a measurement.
{"formula": "CaBiO(CO3)F", "space_group": "Pcca", "property": "point defect", "of": {"defect": "interstitial H"}, "method": {"name": "r²SCAN supercell at one k-point, searched from several starting structures in PBEsol, corrected for its size, and set against HSE06's band edges", "program": "VASP 6.6.1, with our DFT code for the band edges and the permittivity, and pydefect 0.10.1 for the correction"}, "notes": ["The band edges are HSE06's, by our DFT code, 4.0 eV apart. Aligned by the mean electrostatic potential, HSE06's valence-band top lies 0.87 eV below r²SCAN's, and its conduction-band bottom 0.23 eV above r²SCAN's, whose gap is 2.94 eV with the supercell's settings. These values leave out spin–orbit coupling, which narrows the ground state's gap by 0.42 eV. Unless it is said below, a deep level stays put while those edges move, so its depth changes by that edge's shift.", "Only its likeliest places were calculated, so a lower one may have been missed. Only the nearest neighbours are listed, so longer bonds may be left out.", "The remaining notes are on the crystal's structure and ground state.", "With spin–orbit coupling a gap in r²SCAN is usually too narrow, so it needn't be nearer the real one than the gap without."], "caution": "Some of these results are doubtful; see the notes after them.", "structure": {"cell": {"a": 5.354, "b": 13.591, "c": 5.359}, "sites": [["Ca", "4c", 0, 0.4006, 0.25], ["Bi", "4c", 0, 0.0945, 0.25], ["C", "4c", 0, 0.7439, 0.25], ["O", "4c", 0, 0.8406, 0.25], ["O", "4d", 0.25, 0, 0.0027], ["O", "8f", 0.1482, 0.3007, 0.8973], ["F", "4e", 0.25, 0.5, 0.0125]], "relaxed_in": "r²SCAN", "starting_structure": "a measured one from the Crystallography Open Database"}, "values": {"stable_charges": null, "transition_levels": null, "formation_energy_with_fermi_level_at_valence_band_top_eV": null, "formation_energy_with_fermi_level_in_mid_gap_eV": null}, "ground_state": {"method": "r²SCAN", "program": "our DFT code", "energy_above_hull_meV_per_atom": 0, "magnetic_order": "none"}, "notes_on_the_results": {"notes": ["By its imaginary polar vibration the perfect crystal would distort at 0 K, and these numbers are for the undistorted form.", "Charges from +1 to −1 were calculated, in a supercell of 128 atoms whose images lie 10.7 Å apart. There, at one mean-value k-point, away from Γ, VASP relaxed eleven defect structures with PBEsol, and then, with r²SCAN, the best at each charge that the defect held. A relaxation stops, often at its first step in the second functional, once it is predicted to gain under 4 meV more in the first or 8 meV in the second, and that gain is counted. One that runs out of steps may have up to 50 meV left. The size correction (after Kumagai and Oba) uses a static permittivity taken as 11 to over 200 by axis. In our DFT code's perturbation theory with r²SCAN a polar vibration is imaginary, at 50i cm⁻¹, so the crystal has no static permittivity of its own, and that vibration is taken as real and very soft.", "The defect's levels aren't settled, since the perfect crystal itself gains by the distortion that the defect sets off.", "What follows is what came out all the same, and none of it is settled. Started from the distortion around one of the defect's states, the perfect supercell falls by 0.18 eV in PBEsol, and each state's energy may hold a gain of that kind. As the Fermi level rises through the gap, the defect's charge goes from +1 to −1. (+1/−1) lies 3.60 eV above the valence-band top and 0.44 eV below the conduction-band bottom. It takes more than one electron at once (negative U), and there the charge 0 lies 0.44 eV higher by a hydrogen-like estimate.", "At a charge of +1, it has 1 O at 0.98 Å. At a charge of −1, it has 1 C at 1.11 Å, and 2 O atoms have moved 1.0 Å away from it.", "Formation energy, not settled: 0.38 eV with the Fermi level in mid-gap (−1.64 eV at the valence-band top and 1.51 eV at the conduction-band bottom), under the conditions of growth that favour the defect most, with a chemical potential, counted from the element at 0 K, of −0.71 eV for H, in equilibrium with H₂ gas at 1000 K and 1 bar. Steam and other gaseous compounds are counted only as solids at 0 K, so in a crystal that hydrogen reduces easily the true energy is higher. Where the energy is below zero, the defect would form until it had moved the Fermi level. From H₂ gas at 1000 K and 1 bar, whatever else that would form, H⁺ costs −1.64 eV with the Fermi level at the valence-band top.", "The remaining notes are on the crystal's structure and ground state.", "Without spin–orbit coupling, a wide gap in r²SCAN of an oxide of Bi is typically within about 10% of the measured edge of absorption."], "on_the_method": {"known_error": "This sort of defect wasn't checked systematically, but donors' levels deeper than 0.1 eV were 0.4 eV from measured ones on average, and anion vacancies' 0.6 eV; formation energies were 0.5 eV off for Schottky and Frenkel pairs, nearly all in halides, and a like calculation of neutral oxygen vacancies was 0.8 eV off."}}, "run_times": {"this_property": ["Our DFT code, r²SCAN single point (32 atoms, 36 k-points): 18 s on 4 vCPUs (AMD EPYC).", "Our DFT code, r²SCAN single point (32 atoms, 100 k-points): 11 s on 16 vCPUs (AMD EPYC).", "Our DFT code, HSE06 single point with band energies (32 atoms, 36 k-points, bands at 1 k-point): 4.5 min on 16 vCPUs (AMD EPYC).", "Our DFT code, r²SCAN single point with band energies (32 atoms, 64 k-points, bands at 4 k-points): 11 s on 16 vCPUs (AMD EPYC).", "Our DFT code, r²SCAN DFPT Γ-point phonons, permittivity and Born charges with their ground state (32 atoms, 36 k-points, further k-points of its own for the field's response): 2.8 min on 16 vCPUs (AMD EPYC).", "pydefect, finite-size charge corrections, 16 runs: 4 to 7 s each on 4 vCPUs, summing to 79 s.", "Its runs, timed or not, include those on the perfect crystal, and any on an element, but not those behind its hull of competing phases."]}}